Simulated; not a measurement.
{"formula": "Fe9Ga7O24", "space_group": "P1", "property": "magnetic ground state among collinear orders", "method": {"name": "r²SCAN+U (U = 2.5 eV on Fe)", "program": "dft", "known_error": "On oxides and halides with a U in our tests, it told rightly whether a magnet has a net moment or is an antiferromagnet in 158 of 184, missed measured ordered moments by 0.3 μB on average, and gave an order to 10 of 11 that really have none. Its competing phases and elements may have used any of our builds. Put on one zero, their energies agreed within 0.13 meV per atom in nine of ten, but about one magnetic run in fifty ended in another state."}, "notes": ["The moments are spins alone, and a site's is that within a sphere whose radius is about 0.4 of its atom's shortest bond.", "A label such as Fe1 counts that element's sites, in the structure's order.", "In our tests on oxides, the gap in r²SCAN with a U missed measured ones by 0.5 eV on average, and was about as often too wide as too narrow."], "caution": "Some of these results are doubtful; see the notes after them.", "values": {"magnetic_order": "antiferromagnetic", "kind_of_order_is_decided_in_this_method": true, "net_moment_μB_per_formula_unit": 0.0, "site_moments_μB": {"Fe1": [3.84, -3.84], "Fe2": [3.91, -3.91], "Fe3": [3.89, -3.89], "Fe4": [3.85, -3.85], "Fe5": [3.87, -3.87], "Fe6": [3.88, -3.88], "Fe7": [3.86, -3.86], "Fe8": [3.85, -3.85], "Fe9": [3.92, -3.92], "O1": [0.1, -0.1], "O2": [0.07, -0.07], "O4": [0.05, -0.05], "O5": [0.08, -0.08], "O6": [0.11, -0.11], "O7": [0.08, -0.08], "O8": [0.09, -0.09], "O9": [0.1, -0.1], "O10": [0.13, -0.13], "O11": [0.13, -0.13], "O12": [0.05, -0.05], "O13": [0.06, -0.06], "O14": [0.14, -0.14], "O17": [0.14, -0.14], "O18": [0.08, -0.08], "O19": [0.08, -0.08], "O20": [0.12, -0.12], "O23": [0.04, -0.04], "O24": [0.1, -0.1]}, "list_of_orders": [{"order": "the ground state's order (spins opposed in none of the Fe4–Fe9 pairs at 3.01 Å, all of the Fe1–Fe9 pairs at 3.11 Å, all of the Fe2–Fe8 pairs at 3.11 Å, none of the Fe1–Fe7 pairs at 3.19 Å, all of the Fe1–Fe2 pairs at 3.49 Å, all of the Fe4–Fe8 pairs at 3.51 Å and all of the Fe8–Fe9 pairs at 3.51 Å)", "energy_meV_per_magnetic_atom": -134}, {"order": "spins opposed in none of the Fe4–Fe9 pairs at 3.01 Å, none of the Fe1–Fe9 pairs at 3.11 Å, all of the Fe2–Fe8 pairs at 3.11 Å, none of the Fe1–Fe7 pairs at 3.19 Å, all of the Fe1–Fe2 pairs at 3.49 Å, all of the Fe4–Fe8 pairs at 3.51 Å and all of the Fe8–Fe9 pairs at 3.51 Å", "energy_meV_per_magnetic_atom": -133}, {"order": "spins opposed in none of the Fe4–Fe9 pairs at 3.01 Å, all of the Fe1–Fe9 pairs at 3.11 Å, all of the Fe2–Fe8 pairs at 3.11 Å, all of the Fe1–Fe7 pairs at 3.19 Å, all of the Fe1–Fe2 pairs at 3.49 Å, all of the Fe4–Fe8 pairs at 3.51 Å and all of the Fe8–Fe9 pairs at 3.51 Å", "energy_meV_per_magnetic_atom": -132}, {"order": "parallel spins", "energy_meV_per_magnetic_atom": 0}]}, "structure": {"cell": {"a": 5.088, "b": 8.759, "c": 9.428, "alpha": 90.1, "beta": 89.91, "gamma": 89.89}, "sites": [["Fe", "1a", 0, 0, 0], ["Fe", "1a", 0.0003, 0.3118, 0.7744], ["Fe", "1a", 0.0127, 0.6869, 0.7866], ["Fe", "1a", 0.3675, 0.6206, 0.2853], ["Fe", "1a", 0.3817, 0.3052, 0.4987], ["Fe", "1a", 0.5132, 0.1169, 0.7877], ["Fe", "1a", 0.867, 0.1857, 0.2849], ["Fe", "1a", 0.882, 0.5001, 0.5005], ["Fe", "1a", 0.8811, 0.8132, 0.2746], ["Ga", "1a", 0.017, 1, 0.5806], ["Ga", "1a", 0.3675, 0.3058, 0.0823], ["Ga", "1a", 0.381, 0.9931, 0.2734], ["Ga", "1a", 0.4992, 0.8003, 0.9983], ["Ga", "1a", 0.5019, 0.4925, 0.7747], ["Ga", "1a", 0.5151, 0.8055, 0.5822], ["Ga", "1a", 0.866, 0.5007, 0.0801], ["O", "1a", 0.0332, 0.6497, 0.3815], ["O", "1a", 0.0353, 0.3209, 0.4106], ["O", "1a", 0.0432, 0.9925, 0.3842], ["O", "1a", 0.1725, 0.4771, 0.6569], ["O", "1a", 0.1752, 0.8222, 0.6424], ["O", "1a", 0.1822, 0.1411, 0.1506], ["O", "1a", 0.2039, 0.4833, 0.1426], ["O", "1a", 0.2084, 0.1624, 0.6493], ["O", "1a", 0.2234, 0.8287, 0.156], ["O", "1a", 0.3432, 0.6507, 0.8822], ["O", "1a", 0.3489, 0.3132, 0.8854], ["O", "1a", 0.3455, 0.9781, 0.9118], ["O", "1a", 0.5366, 0.4844, 0.4086], ["O", "1a", 0.5348, 0.8151, 0.3854], ["O", "1a", 0.5373, 0.1531, 0.3807], ["O", "1a", 0.6676, 0.3311, 0.6566], ["O", "1a", 0.673, 0.6657, 0.1448], ["O", "1a", 0.6779, 0.983, 0.6425], ["O", "1a", 0.7069, 0.3239, 0.1421], ["O", "1a", 0.7016, 0.6414, 0.6512], ["O", "1a", 0.7154, 0.9809, 0.1592], ["O", "1a", 0.8412, 0.4935, 0.8839], ["O", "1a", 0.8408, 0.8226, 0.9127], ["O", "1a", 0.8463, 0.1495, 0.8824]], "relaxed_in": "r²SCAN+U (U = 2.5 eV on Fe)", "starting_structure": "a calculated one from the Materials Project"}, "ground_state": {"method": "r²SCAN+U", "program": "dft", "energy_above_hull_meV_per_atom": 18}, "notes_on_the_results": {"notes": ["By their coarse meshes of k-points, the list's energies can be several meV off.", "Spins are parallel out to 3.06 Å, and opposed in all of the Fe1–Fe9 pairs at 3.12 Å and in all of the Fe2–Fe8 pairs at 3.13 Å. The pairs that O bridges at over 140° are Fe–O–Fe at 4.09 to 4.71 Å (164 to 167°), all opposed; and Fe–O–Fe at 4.69 Å (168°), all parallel.", "This is the lowest state found from 57 collinear starts. The list's distances and energies, per Fe, are from rougher runs with fewer k-points, on the structure relaxed from parallel spins. With the two compared states relaxed and with the full k-points, this state lies 141 meV per Fe below parallel spins. The list leaves out further states, from −131 up."]}}